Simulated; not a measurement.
{"material": "amorphous SiO₂/largely crystalline HfO₂ with an oxide layer of 50% Cs and 50% Nb", "family": "dipole layers between amorphous silica and largely crystalline hafnia", "design": {"dopant": "Cs", "codopant": "Nb", "share": 50}, "added_cations_1e14_per_cm2": {"Cs": 3.63, "Nb": 3.63}, "method": "Learned potentials made this structure. NEP89 quenched the two films, and PET-MAD relaxed them, and then, with every mass set to 25 u, melted the middle of the stack at 5000 K, held it at 3200 K for 4.5 ps, cooled it to 1400 K in 9 ps and then to 100 K, and relaxed it. r²SCAN at 500 eV (PAW, Γ point, dipole correction) then relaxed it for up to 12 steps, towards 0.12 eV/Å. Atoms tagged 0 stayed where the potentials put them, and those tagged 2 moved as one body. The undoped stacks' and crystalline oxides' values were calculated beforehand in the DFT code, with the same PAW files. A threshold shift is the vacuum step of a blank, which is the same stack with a layer of HfO₂, less this stack's.", "check_against_measurements": "This method missed its check: for six elements, differences between mean shifts were 0.32 V off, where 0.25 was allowed and predicting no change gives 0.44. That supports a large change's direction, and not its size. The other quantities are unchecked. No measured shift was compared for Cs. No measured shift was compared for Nb.", "limits": "There is no silicon channel, gate metal or fixed charge, and the layer was put at the interface by hand. The potentials have no explicit long-range electrostatics. PET-MAD's energies favour large dipoles more than r²SCAN's do, so it probably exaggerates differences between layers. The slab's free faces can set its gap. The melt's height is fixed by an assumed volume for each oxide, which the added thickness mostly repeats.", "note": "This is one small glass. Its step scatters from glass to glass by 0.6 to 1.2 V, depending on the layer, so only the mean of many is a prediction. A state's shares are as the DFT code divides it among the atoms, and another division would give other shares.", "zero_of_the_shifts": "The blank only adds HfO₂ to HfO₂, which should shift nothing, yet its vacuum step lies 0.26 ± 0.05 V from that of the stack with no layer, for an unknown cause. So the zero of these shifts is unsure by about that much, and those from the blank were mostly more negative than the measured ones.", "threshold_shift_of_all_cells_V": {"mean": -1.12, "standard_error": 0.103, "cells": 126, "mean_from_the_stack_with_no_layer": -0.86}, "r2SCAN": {"vacuum_step_hafnia_less_silica_eV": 0.833, "slab_gap_eV": 3.356, "highest_filled_state_shares": {"O": 0.95, "Si": 0.0, "Hf": 0.05, "Nb": 0.0, "Cs": 0.0}, "lowest_empty_state_shares": {"O": 0.7, "Si": 0.25, "Hf": 0.0, "Nb": 0.0, "Cs": 0.04}, "threshold_shift_V": -1.978, "largest_force_left_eV_per_angstrom": 0.067, "dopants": {"Cs": {"effective_coordination_number": 5.07, "oxygen_bond_angstrom": 3.107, "share_of_its_oxygens_on_Si": 0.19, "share_of_its_oxygens_on_Hf": 0.5}, "Nb": {"effective_coordination_number": 4.51, "oxygen_bond_angstrom": 1.922, "share_of_its_oxygens_on_Si": 0.11, "share_of_its_oxygens_on_Hf": 0.56}}, "Si_O_Si_bridges": 47, "oxygens_on_one_Si": 2, "O_O_bonds": 0}, "structure_from_the_learned_potentials": {"cell_angstrom": [10.5, 10.5, 30.0], "elements": "O O O O O O O O O Si O O Si Si O Si Si Si O O O O O O O Si O O O O O Si O O O O O O O O O O Si Si Si O Si O O O Si O O O Si Si O O Si Si Si O Si O Si Si O O Si O Si Si O Hf O O Hf Hf Hf O O Hf Hf O O O O Hf O O O O Hf Hf Hf Hf Hf O O O O Hf Hf O O O Hf O Hf O O O Hf Hf O O Hf O O Hf O Hf O O O Hf Hf O O O O O O Hf O O O O O O O O O O O Nb O O O Nb O Nb O Nb O O O O O Cs Cs Cs O Cs", "tags": "01101110110101000101001000100111001000011100110111111101000100000100111121112212122111121122111111222112222212221121222222121221111122122212111111111111111111111111", "positions_angstrom": [[2.528, 2.356, 7.728], [2.51, 8.272, 10.822], [1.524, 10.198, 9.354], [9.384, 2.866, 5.455], [2.574, 2.617, 12.275], [0.355, 4.16, 11.91], [1.883, 0.198, 19.178], [5.701, 1.542, 8.113], [4.124, 2.212, 10.167], [1.472, 7.461, 9.874], [9.777, 0.232, 5.724], [1.205, 6.065, 10.604], [1.121, 2.605, 8.502], [9.553, 0.507, 12.261], [4.651, 5.591, 5.185], [5.046, 5.304, 8.339], [5.757, 1.38, 6.5], [10.398, 9.766, 9.516], [10.267, 6.33, 7.54], [8.012, 1.081, 12.558], [6.161, 8.542, 7.842], [0.676, 4.146, 8.345], [0.778, 1.024, 15.576], [8.3, 8.687, 6.173], [2.06, 7.514, 8.326], [2.782, 2.344, 6.109], [3.189, 0.19, 11.443], [6.246, 7.569, 5.399], [6.214, 5.723, 7.307], [10.132, 10.001, 13.36], [0.032, 8.203, 9.947], [10.29, 5.473, 11.17], [2.756, 3.814, 5.421], [6.211, 10.37, 6.026], [6.673, 1.858, 10.476], [10.495, 1.789, 7.66], [9.468, 9.701, 8.179], [2.093, 6.323, 6.016], [4.251, 1.66, 5.887], [4.213, 9.388, 9.315], [1.167, 2.33, 10.09], [6.408, 8.005, 10.242], [6.706, 8.83, 6.345], [8.045, 3.649, 6.041], [2.875, 9.728, 10.176], [5.158, 1.696, 12.551], [3.29, 5.213, 6.004], [8.493, 8.717, 11.896], [0.044, 1.78, 12.453], [4.638, 6.667, 9.132], [3.762, 1.702, 11.652], [5.622, 4.053, 9.203], [6.121, 9.96, 11.783], [9.47, 6.285, 12.316], [1.117, 7.121, 7.054], [6.544, 1.028, 11.876], [1.428, 1.684, 5.46], [7.371, 4.934, 5.213], [9.78, 4.975, 8.306], [1.043, 2.726, 11.659], [6.162, 5.963, 5.702], [6.855, 2.518, 6.064], [9.676, 9.382, 6.608], [8.59, 4.231, 7.481], [10.389, 1.69, 6.028], [5.286, 8.164, 9.107], [3.717, 4.89, 7.534], [0.492, 8.458, 6.363], [6.892, 8.547, 11.64], [9.338, 5.22, 9.865], [5.554, 2.442, 9.435], [8.526, 7.442, 12.977], [3.562, 9.103, 24.815], [5.427, 6.828, 20.714], [1.675, 5.513, 19.278], [1.899, 8.184, 18.962], [1.813, 2.702, 24.385], [1.814, 7.952, 24.382], [0.065, 4.235, 19.648], [7.065, 6.662, 24.751], [7.124, 2.814, 20.613], [3.562, 5.288, 23.284], [5.314, 7.951, 24.383], [3.508, 2.755, 20.804], [8.876, 5.455, 19.215], [8.701, 7.702, 14.525], [3.711, 5.501, 20.923], [0.067, 0.038, 23.284], [0.088, 8.037, 20.804], [7.005, 8.123, 20.886], [0.061, 3.853, 24.808], [5.312, 9.418, 22.995], [1.805, 1.631, 20.638], [5.322, 1.777, 20.616], [7.096, 9.525, 19.383], [3.397, 4.262, 19.267], [5.1, 6.899, 17.434], [7.069, 5.562, 21.207], [0.064, 6.664, 24.751], [3.565, 1.413, 24.757], [1.814, 4.167, 22.993], [10.475, 9.48, 19.344], [3.535, 9.49, 19.661], [8.816, 9.422, 22.991], [1.816, 1.44, 22.803], [8.817, 6.693, 22.797], [8.813, 2.7, 24.378], [0.064, 9.105, 24.809], [8.829, 1.644, 20.624], [7.061, 3.851, 24.804], [5.31, 1.439, 22.797], [7.065, 1.412, 24.748], [8.746, 6.89, 20.652], [1.792, 6.919, 20.69], [5.313, 6.69, 22.8], [8.787, 0.256, 19.134], [5.312, 2.701, 24.378], [8.813, 4.17, 22.99], [8.819, 1.442, 22.795], [0.063, 5.287, 23.283], [1.816, 6.689, 22.8], [7.064, 0.035, 23.282], [0.053, 0.26, 21.062], [3.564, 3.854, 24.811], [3.964, 5.294, 17.596], [7.063, 5.287, 23.283], [3.564, 0.036, 23.288], [0.032, 5.552, 21.21], [5.2, 0.277, 19.22], [6.252, 7.003, 15.824], [6.166, 5.912, 18.945], [3.496, 8.056, 21.052], [1.816, 9.416, 22.991], [8.815, 7.954, 24.379], [7.067, 0.334, 21.096], [3.563, 6.662, 24.755], [0.064, 1.412, 24.755], [5.311, 4.168, 22.988], [8.764, 8.279, 19.136], [7.064, 9.103, 24.808], [1.722, 3.031, 18.993], [3.566, 8.079, 16.77], [5.269, 3.309, 19.121], [6.059, 9.661, 14.65], [9.712, 0.16, 10.66], [7.214, 8.781, 15.641], [6.684, 9.146, 17.396], [1.425, 8.649, 15.127], [7.201, 3.901, 17.284], [7.205, 4.174, 19.024], [1.04, 6.234, 16.61], [10.492, 9.972, 15.314], [5.063, 8.153, 19.111], [1.656, 7.838, 16.895], [3.524, 0.283, 21.198], [9.028, 3.002, 19.026], [0.215, 9.195, 17.264], [6.843, 7.265, 12.702], [8.65, 10.123, 15.726], [10.018, 3.626, 16.02], [3.802, 8.096, 13.629], [6.168, 4.402, 14.6], [0.098, 2.795, 21.036], [3.912, 0.999, 16.453]]}, "structure_after_r2SCAN": {"cell_angstrom": [10.5, 10.5, 30.0], "elements": "O O O O O O O O O Si O O Si Si O Si Si Si O O O O O O O Si O O O O O Si O O O O O O O O O O Si Si Si O Si O O O Si O O O Si Si O O Si Si Si O Si O Si Si O O Si O Si Si O Hf O O Hf Hf Hf O O Hf Hf O O O O Hf O O O O Hf Hf Hf Hf Hf O O O O Hf Hf O O O Hf O Hf O O O Hf Hf O O Hf O O Hf O Hf O O O Hf Hf O O O O O O Hf O O O O O O O O O O O Nb O O O Nb O Nb O Nb O O O O O Cs Cs Cs O Cs", "tags": "01101110110101000101001000100111001000011100110111111101000100000100111121112212122111121122111111222112222212221121222222121221111122122212111111111111111111111111", "positions_angstrom": [[2.528, 2.356, 7.728], [2.502, 8.245, 10.83], [1.52, 10.168, 9.363], [9.384, 2.866, 5.455], [2.581, 2.599, 12.26], [0.36, 4.122, 11.875], [1.952, 0.004, 19.194], [5.701, 1.542, 8.113], [4.136, 2.203, 10.172], [1.466, 7.444, 9.876], [9.777, 0.232, 5.724], [1.197, 6.031, 10.563], [1.121, 2.605, 8.502], [9.573, 0.446, 12.294], [4.651, 5.591, 5.185], [5.046, 5.304, 8.339], [5.757, 1.38, 6.5], [10.392, 9.744, 9.532], [10.267, 6.33, 7.54], [8.028, 1.046, 12.56], [6.161, 8.542, 7.842], [0.676, 4.146, 8.345], [0.859, 0.886, 15.601], [8.3, 8.687, 6.173], [2.06, 7.514, 8.326], [2.782, 2.344, 6.109], [3.193, 0.173, 11.443], [6.246, 7.569, 5.399], [6.214, 5.723, 7.307], [10.165, 9.938, 13.366], [0.023, 8.175, 9.932], [10.291, 5.438, 11.153], [2.756, 3.814, 5.421], [6.211, 10.37, 6.026], [6.684, 1.848, 10.479], [10.495, 1.789, 7.66], [9.468, 9.701, 8.179], [2.093, 6.323, 6.016], [4.251, 1.66, 5.887], [4.209, 9.37, 9.326], [1.172, 2.302, 10.076], [6.434, 7.998, 10.231], [6.706, 8.83, 6.345], [8.045, 3.649, 6.041], [2.87, 9.701, 10.194], [5.169, 1.664, 12.545], [3.29, 5.213, 6.004], [8.498, 8.68, 11.912], [0.06, 1.733, 12.444], [4.645, 6.666, 9.13], [3.774, 1.678, 11.656], [5.621, 4.044, 9.19], [6.136, 9.935, 11.765], [9.47, 6.247, 12.278], [1.117, 7.121, 7.054], [6.563, 0.997, 11.88], [1.428, 1.684, 5.46], [7.371, 4.934, 5.213], [9.78, 4.975, 8.306], [1.046, 2.686, 11.654], [6.162, 5.963, 5.702], [6.855, 2.518, 6.064], [9.676, 9.382, 6.608], [8.59, 4.231, 7.481], [10.389, 1.69, 6.028], [5.297, 8.163, 9.122], [3.717, 4.89, 7.534], [0.492, 8.458, 6.363], [6.902, 8.513, 11.65], [9.325, 5.192, 9.852], [5.564, 2.434, 9.448], [8.52, 7.379, 12.972], [3.633, 8.924, 24.831], [5.498, 6.639, 20.73], [1.749, 5.322, 19.297], [1.97, 7.986, 18.951], [1.884, 2.524, 24.4], [1.885, 7.772, 24.398], [0.135, 4.052, 19.684], [7.136, 6.483, 24.767], [7.19, 2.635, 20.643], [3.633, 5.108, 23.3], [5.384, 7.772, 24.399], [3.568, 2.587, 20.822], [8.942, 5.27, 19.229], [8.72, 7.566, 14.518], [3.786, 5.328, 20.917], [0.138, -0.141, 23.3], [0.166, 7.862, 20.806], [7.062, 7.945, 20.891], [0.132, 3.674, 24.824], [5.383, 9.239, 23.011], [1.874, 1.447, 20.657], [5.38, 1.588, 20.645], [7.169, 9.354, 19.42], [3.461, 4.065, 19.29], [5.152, 6.689, 17.459], [7.141, 5.382, 21.21], [0.135, 6.485, 24.767], [3.636, 1.234, 24.773], [1.885, 3.988, 23.009], [10.534, 9.306, 19.371], [3.6, 9.305, 19.69], [8.886, 9.243, 23.007], [1.886, 1.261, 22.819], [8.888, 6.514, 22.813], [8.884, 2.522, 24.393], [0.135, 8.926, 24.825], [8.901, 1.462, 20.656], [7.131, 3.672, 24.82], [5.381, 1.26, 22.813], [7.135, 1.233, 24.764], [8.815, 6.706, 20.666], [1.862, 6.732, 20.707], [5.384, 6.511, 22.815], [8.851, 0.078, 19.157], [5.382, 2.522, 24.394], [8.884, 3.991, 23.006], [8.89, 1.263, 22.811], [0.134, 5.108, 23.298], [1.887, 6.51, 22.815], [7.134, -0.144, 23.298], [0.122, 0.083, 21.068], [3.634, 3.675, 24.826], [4.042, 5.076, 17.571], [7.133, 5.108, 23.298], [3.634, -0.143, 23.304], [0.097, 5.382, 21.218], [5.267, 0.086, 19.244], [6.31, 6.834, 15.844], [6.228, 5.724, 18.955], [3.551, 7.886, 21.076], [1.887, 9.236, 23.007], [8.886, 7.775, 24.395], [7.134, 0.158, 21.107], [3.634, 6.483, 24.77], [0.135, 1.233, 24.77], [5.382, 3.989, 23.004], [8.826, 8.094, 19.143], [7.135, 8.924, 24.824], [1.788, 2.837, 19.009], [3.614, 7.859, 16.731], [5.337, 3.113, 19.15], [6.078, 9.484, 14.64], [9.696, 0.122, 10.671], [7.239, 8.636, 15.669], [6.724, 9.025, 17.403], [1.457, 8.504, 15.124], [7.282, 3.669, 17.322], [7.281, 3.967, 19.064], [1.09, 6.073, 16.604], [10.555, 9.843, 15.358], [5.1, 7.948, 19.106], [1.71, 7.673, 16.905], [3.602, 0.116, 21.208], [9.093, 2.819, 19.07], [0.274, 9.048, 17.269], [6.844, 7.205, 12.666], [8.694, 9.963, 15.718], [10.141, 3.482, 16.159], [3.85, 7.802, 13.71], [6.273, 4.188, 14.762], [0.174, 2.617, 21.065], [4.03, 0.74, 16.494]]}, "run_times": ["melt and quench of 2 cells with the learned potential PET-MAD, 64 runs (164 atoms): 2,175 to 7,073 s each on 4 vCPUs (AMD EPYC, Intel Xeon).", "r²SCAN relaxation, 127 runs (164 atoms): 113 to 1,420 s each on 16 vCPUs (AMD EPYC, Intel Xeon).", "HSE06 single point, 4 runs (164 atoms): 481 to 994 s each on 16 vCPUs (AMD EPYC, Intel Xeon)."]}